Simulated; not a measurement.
{"layers_of": "NH3", "formula": "H3N", "series": "Only the coverage changes.", "face": "β-Mo₂N(001)", "about": "Part of a network of reactions for the thermal atomic layer deposition of Mo2N on itself. The slab was cut from the crystal at rev-vdW-DF2's lattice (a = 4.244, c = 7.987 Å), and is 10.3 Å thick, with its lowest 67% of atoms held and Mo and N outermost. In rev-vdW-DF2 it had the lowest surface energy of 12 endings with the film's own formula, of 8 low-index faces that aren't polar, each in its smallest cell. In rev-vdW-DF2's tests of this slab with Cl, CO and an adatom, a finer k-mesh than the energies' moved an energy of adsorption by up to 0.03 eV (1.3%), a wider cell (where the site was the same) by 0.01 eV (0.4%), and more held layers by 0.01 eV (0.6%), where the percentages are of those energies' mean size. In rev-vdW-DF2 3.5% of the bulk crystal's phonon modes are imaginary, down to 125i cm⁻¹, so it may distort, though this slab didn't. By that functional's static energies this ending would take up more N wherever the film is stable, so a lone fragment here binds to a face that would probably be partly covered. Vibrations are taken on a rigid slab, so by the reduced mass the stretch of a bond to one of its N, other than H's, can be a quarter or more too low. The film is taken to be this form of the crystal, though it may grow in another, or be amorphous.", "method": "Plane-wave PAW DFT in our DFT code. rev-vdW-DF2 made the structures and vibrations, from starts that learned potentials proposed, and r²SCAN+rVV10, optB88-vdW and RPBE are single points on those structures. optB88-vdW is close kin to rev-vdW-DF2, so their agreement shows little. RPBE has no dispersion, so it binds large fragments too weakly, to the slab and to each other. A star marks what is adsorbed. Energies are electronic, with no zero-point energy unless they say so. PET-MAD ran with D3 dispersion. The slab is Mo72N36, with its lowest 72 atoms held, in a cell of 1.08 nm² by 27.5 Å, with a dipole correction. Its k-mesh is 2×2 shifted for structures and 3×3 shifted for energies, which are extrapolated from a Gaussian smearing of 0.2 eV. Each energy had a search for lower electronic states. rev-vdW-DF2's also tested for a magnet, and the other methods have spin only where it found one. Each layer is the lowest that was found with every copy whole and touching the slab, and with no atom of the slab over about 1.8 Å from its site. It has to repeat with the cell, so an order that doesn't fit is missed. Copies may not come within bonding distance, of about 1.25 single bonds, except by metal, Si or B atoms, or as bare P. Nothing here tests a layer against breaking up, or against a compound of the film.", "known_errors": ["Against 9 binding energies of H, O and small molecules on Ru, Rh and Ir, derived from measurements, the mean absolute error was 0.33 eV (29% of the mean size) in rev-vdW-DF2, 0.49 (43%) in r²SCAN+rVV10, 0.33 (29%) in optB88-vdW and 0.29 (25%) in RPBE. In rev-vdW-DF2, all of them were too strong. RPBE's error is mostly that of NH₃ and two alkanes, which it binds too weakly or not at all. In rev-vdW-DF2, 7 differences between them of over 0.2 eV (0.61 on average) were 25% off, and 100% had the right sign. So rev-vdW-DF2 missed our pass mark (0.2 eV and 25%, with differences under 50% off and 85% right in sign). Trends between faces are barely tested. No measured case had a halogen, a precursor or a large ligand, or was on Mo or a compound.", "Against the 7 densest layers seen in vacuum on Ru and Rh, the mean absolute error was 0.10 of a layer (17% of the mean size) in rev-vdW-DF2, 0.14 (23%) in r²SCAN+rVV10, 0.10 (17%) in optB88-vdW and 0.08 (14%) in RPBE. Ours end where one more molecule binds by under 30 kT, partly at assumed temperatures, and Cl's and Br's were 56% and 31% too dense in rev-vdW-DF2, though slow sticking may limit the measured ones. Against 2 measured falls of binding with coverage on Ru, the mean absolute error was 0.18 eV (41% of the mean size) in rev-vdW-DF2, 0.15 (34%) in r²SCAN+rVV10, 0.18 (40%) in optB88-vdW and 0.07 (16%) in RPBE. So rev-vdW-DF2 met our pass mark (20% in the layers, and 0.2 eV and 50% in the falls). No measured case was of a large ligand, or on Mo or a compound.", "For 42 random fragments and faces, a search twice as long from another seed differed by 0.010 eV a copy on average over 216 counts (4% of their mean change with coverage), and 0.24 at worst, where no atom of the slab had moved by over 0.8 Å. Where one had, it was 0.037 eV a copy on average over 69 counts (11% of their mean change with coverage), and 0.23 at worst.", "In 54 random cases with no spin in the narrower cells, VASP's r²SCAN+rVV10 gave the changes in a copy's mean energy with coverage within 0.011 eV of this program's on average (2.4% of their mean size), and 0.05 eV at worst."], "search": "At each count the learned potential PET-MAD began 80 to 112 relaxations, of ordered and random arrangements and of changes to the lowest. Another learned potential also ranked the lowest, with short anneals. DFT relaxed up to 4 of each count, and a lower one may exist.", "reaction": "NH3(g) → NH3*", "how_to_read": "A further copy's energy is the mean for those added since the row before. Structures have z from the clean slab's highest atom, and leave out H. Distances between copies leave out H. Only the last listed copy vibrates, with everything else still, and it needn't be a typical one.", "clean_face_in_rev-vdW-DF2": {"sides_Å": [[12.0, 0.0], [-3.0, 9.0]], "repeats_of_its_smallest_cell": 6, "work_function_eV": 4.15, "highest_atoms_Å": "Mo 4.51 4.50 -2.17; Mo 7.51 1.50 -2.17; Mo -1.49 4.50 -2.17; Mo 1.51 1.50 -2.17; Mo 1.51 7.50 -2.16; Mo 7.51 7.50 -2.17; N 6.01 6.00 -2.27; N 9.01 3.00 -2.27; N 0.01 6.00 -2.27; N 3.01 3.00 -2.27; N 6.01 0.00 -2.26; N 0.01 0.00 -2.27; Mo 7.51 4.50 -2.06; Mo 10.51 1.50 -2.06; Mo 1.51 4.50 -2.06; Mo 4.51 1.50 -2.06; Mo 4.51 7.50 -2.06; Mo -1.49 7.50 -2.06; Mo 6.01 3.00 -0.35; Mo 9.01 0.00 -0.34; Mo 0.01 3.00 -0.35; Mo 3.01 0.00 -0.35; Mo 3.01 6.00 -0.34; Mo 9.01 6.00 -0.34; N 4.51 4.50 0.00; N 7.51 1.50 0.00; N -1.49 4.50 0.00; N 1.51 1.50 0.00; N 1.51 7.50 0.00; N 7.51 7.50 0.00; Mo 6.01 6.00 -0.27; Mo 9.01 3.00 -0.27; Mo 0.01 6.00 -0.27; Mo 3.01 3.00 -0.27; Mo 6.01 0.00 -0.27; Mo 0.01 0.00 -0.27"}, "layers": [{"copies": 1, "per_nm²": 0.9, "each_further_copy_eV": {"rev-vdW-DF2": -1.28, "r²SCAN+rVV10": -1.35, "optB88-vdW": -1.29, "RPBE": -0.73, "range": "0.62 eV, 53% of their mean size (0.07 eV without RPBE)", "signs": "agree"}, "in_rev-vdW-DF2": {"copies_by_their_bonds": {"N to 1 Mo": 1}, "bonds_to_the_slab_Å": {"N–Mo": "2.27"}, "mean_bader_charge_e": 0.07, "work_function_eV": 3.51, "largest_move_of_a_slab_atom_Å": 0.05, "the_last_copy's_wavenumbers_cm-1": "62 99 137 346 573 593 1168 1584 1587 3319 3428 3434", "structure_Å": "N 5.98 6.00 2.05"}}, {"copies": 4, "per_nm²": 3.7, "each_further_copy_eV": {"rev-vdW-DF2": -1.11, "r²SCAN+rVV10": -1.17, "optB88-vdW": -1.12, "RPBE": -0.55, "range": "0.62 eV, 63% of their mean size (0.06 eV without RPBE)", "signs": "agree"}, "mean_of_all_copies_eV": {"rev-vdW-DF2": -1.15, "r²SCAN+rVV10": -1.22, "optB88-vdW": -1.16, "RPBE": -0.6}, "in_rev-vdW-DF2": {"copies_by_their_bonds": {"N to 1 Mo": 4}, "bonds_to_the_slab_Å": {"N–Mo": "2.27"}, "to_the_nearest_other_copy_Å": "4.37", "mean_bader_charge_e": -0.02, "work_function_eV": 2.6, "largest_move_of_a_slab_atom_Å": 0.06, "the_last_copy's_wavenumbers_cm-1": "91 133 138 341 566 584 1120 1567 1571 3263 3378 3398", "structure_Å": "N 3.06 2.87 2.05; N 9.06 2.87 2.05; N -0.04 6.14 2.05; N 5.96 6.14 2.05"}}, {"copies": 6, "per_nm²": 5.6, "each_further_copy_eV": {"rev-vdW-DF2": -0.85, "r²SCAN+rVV10": -0.86, "optB88-vdW": -0.87, "RPBE": -0.28, "range": "0.59 eV, 83% of their mean size (0.02 eV without RPBE)", "signs": "agree"}, "mean_of_all_copies_eV": {"rev-vdW-DF2": -1.05, "r²SCAN+rVV10": -1.1, "optB88-vdW": -1.06, "RPBE": -0.49}, "in_rev-vdW-DF2": {"copies_by_their_bonds": {"N to 1 Mo": 6}, "bonds_to_the_slab_Å": {"N–Mo": "2.28"}, "to_the_nearest_other_copy_Å": "4.04 to 4.23", "mean_bader_charge_e": -0.09, "work_function_eV": 2.56, "largest_move_of_a_slab_atom_Å": 0.07, "the_last_copy's_wavenumbers_cm-1": "77 113 158 332 547 563 1114 1545 1563 3215 3326 3366", "structure_Å": "N 2.95 9.10 2.05; N 8.95 9.10 2.06; N 0.07 5.91 2.06; N 6.07 5.90 2.05; N 8.94 3.05 2.05; N 3.09 2.95 2.05"}}, {"copies": 8, "per_nm²": 7.4, "each_further_copy_eV": {"rev-vdW-DF2": -0.63, "r²SCAN+rVV10": -0.75, "optB88-vdW": -0.64, "RPBE": 0.11, "range": "0.86 eV, 162% of their mean size (0.12 eV without RPBE)", "signs": "differ, but only by RPBE's"}, "mean_of_all_copies_eV": {"rev-vdW-DF2": -0.94, "r²SCAN+rVV10": -1.01, "optB88-vdW": -0.96, "RPBE": -0.34}, "in_rev-vdW-DF2": {"copies_by_their_bonds": {"N to 1 Mo": 8}, "bonds_to_the_slab_Å": {"N–Mo": "2.26 to 2.32"}, "to_the_nearest_other_copy_Å": "3.16 to 3.37", "mean_bader_charge_e": -0.11, "work_function_eV": 2.5, "largest_move_of_a_slab_atom_Å": 0.09, "the_last_copy's_wavenumbers_cm-1": "150 160 260 325 467 531 1057 1554 1577 3263 3369 3408", "structure_Å": "N 11.95 0.28 2.05; N 0.32 5.86 2.05; N 3.01 8.78 2.05; N 2.77 3.05 2.05; N 6.13 3.13 1.90; N 9.30 2.69 2.05; N 5.69 6.31 2.04; N 9.15 6.13 1.91"}}, {"copies": 9, "per_nm²": 8.3, "each_further_copy_eV": {"rev-vdW-DF2": -0.49, "r²SCAN+rVV10": -0.63, "optB88-vdW": -0.5, "RPBE": 0.28, "range": "0.91 eV, 192% of their mean size (0.14 eV without RPBE)", "signs": "differ, but only by RPBE's"}, "mean_of_all_copies_eV": {"rev-vdW-DF2": -0.89, "r²SCAN+rVV10": -0.97, "optB88-vdW": -0.91, "RPBE": -0.27}, "in_rev-vdW-DF2": {"copies_by_their_bonds": {"N to 1 Mo": 9}, "bonds_to_the_slab_Å": {"N–Mo": "2.26 to 2.31"}, "to_the_nearest_other_copy_Å": "3.17", "mean_bader_charge_e": -0.12, "work_function_eV": 2.46, "largest_move_of_a_slab_atom_Å": 0.08, "the_last_copy's_wavenumbers_cm-1": "151 159 266 323 453 524 1038 1552 1571 3266 3375 3409", "structure_Å": "N 2.74 3.28 2.05; N 3.29 8.73 2.05; N 5.75 6.28 2.05; N 9.29 2.73 2.05; N -0.12 8.87 1.90; N 8.88 5.87 1.90; N 0.29 5.73 2.05; N 11.75 0.28 2.05; N 5.88 2.87 1.90"}}, {"copies": 10, "per_nm²": 9.3, "each_further_copy_eV": {"rev-vdW-DF2": 0.42, "r²SCAN+rVV10": 0.19, "optB88-vdW": 0.41, "RPBE": 1.23, "range": "1.04 eV, 185% of their mean size (0.23 eV without RPBE)", "signs": "agree"}, "mean_of_all_copies_eV": {"rev-vdW-DF2": -0.76, "r²SCAN+rVV10": -0.85, "optB88-vdW": -0.78, "RPBE": -0.12}, "in_rev-vdW-DF2": {"copies_by_their_bonds": {"N to 1 Mo": 10}, "bonds_to_the_slab_Å": {"N–Mo": "2.29 to 2.44"}, "to_the_nearest_other_copy_Å": "2.88 to 3.26", "mean_bader_charge_e": -0.12, "work_function_eV": 2.48, "largest_move_of_a_slab_atom_Å": 0.1, "the_last_copy's_wavenumbers_cm-1": "181 190 290 332 542 559 1141 1526 1580 3051 3159 3228", "structure_Å": "N 9.32 2.67 2.03; N -0.26 8.73 1.91; N 9.21 5.80 2.00; N 6.24 6.56 2.14; N 2.73 3.01 2.06; N 5.93 0.25 2.06; N 0.30 5.57 2.02; N 6.18 3.27 1.93; N 3.39 6.19 1.99; N -0.30 0.27 2.04"}}], "denser_layers": "With 12 copies DFT's relaxations left no such layer: a copy rose out of contact with the slab (2 starts). So the last row is where the search ended, and a real layer may saturate before or after it.", "lower_structures": ["In rev-vdW-DF2, with 10 in the cell, a start in which a copy rose out of contact with the slab ended 0.29 eV a cell lower, so that layer is at best metastable."], "whether_the_methods_agree_on_further_copies": {"margin_eV": 0.05, "on_each_member's_sign": {"agree": 4, "disagree": 2}, "on_each_pair's_order": {"agree": 15, "disagree": 0}}, "at_equilibrium": {"about": "Which of these counts, or none, has the lowest free energy under 10 Pa of NH3 as an ideal gas. Every copy is given the last one's harmonic vibrations, or the nearest row's where that copy isn't bound as most are, with modes under 50 cm⁻¹ raised to that. The entropy of their arrangement is left out, so it's rough, and it says nothing of how fast the layer forms, or of whether it reacts instead.", "°C": [200, 300, 400], "copies": {"rev-vdW-DF2": [1, 0, 0], "r²SCAN+rVV10": [4, 1, 0], "optB88-vdW": [1, 0, 0], "RPBE": [0, 0, 0]}, "the_next_lowest_in_rev-vdW-DF2": ["4, at +0.13 eV a cell", "1, at +0.07 eV a cell", "1, at +0.28 eV a cell"]}, "run_times": ["a search for a fragment's layers with the learned potential PET-MAD (180 atoms): 6,207 s on 16 vCPUs (AMD EPYC).", "anneals by molecular dynamics, and relaxations with a learned potential, and not DFT, 7 runs (112 to 156 atoms): 66 to 159 s each on one shared H100.", "relaxations with a learned potential, and not DFT, 7 runs (112 to 156 atoms): 1 to 4 s each on one shared H100.", "rev-vdW-DF2 relaxation of a slab in our DFT code, 27 runs (108 to 156 atoms): 56 to 1,180 s each on 16 vCPUs (AMD EPYC, Intel Xeon).", "rev-vdW-DF2 single point on a slab in our DFT code, with a search for lower electronic states, 8 runs (108 to 148 atoms): 31 to 1,487 s each on 16 vCPUs (AMD EPYC, Intel Xeon).", "r²SCAN+rVV10 single point on a slab in our DFT code, with a search for lower electronic states, 7 runs (108 to 148 atoms): 227 to 720 s each on 16 vCPUs (AMD EPYC, Intel Xeon).", "optB88-vdW single point on a slab in our DFT code, with a search for lower electronic states, 7 runs (108 to 148 atoms): 95 to 251 s each on 16 vCPUs (Intel Xeon).", "RPBE single point on a slab in our DFT code, with a search for lower electronic states, 7 runs (108 to 148 atoms): 68 to 238 s each on 16 vCPUs (AMD EPYC, Intel Xeon).", "rev-vdW-DF2 force constants of an adsorbate by finite differences in our DFT code, 6 runs (112 to 148 atoms): 456 to 1,859 s each on 16 vCPUs (AMD EPYC, Intel Xeon)."]}